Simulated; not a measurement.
{"formula": "Ca5MgCu", "space_group": "P4/mmm", "property": "optical response and colour of a metal", "method": {"name": "r²SCAN", "program": "dft", "known_error": "In our tests on 21 metals, its reflectance near 633 nm missed the measured one by 4 percentage points in the median, but by 19 to 28 in copper, TiN and AuAl₂, and in an earlier test by 38 in VN."}, "notes": ["The spectrum is that of independent particles, without local fields or spin–orbit coupling. The free electrons' damping isn't calculated, but taken as 0.1 eV. The transitions between bands are smeared by 0.1 eV, and their lifetimes, which would smooth peaks and dips, are left out.", "A reflectance is a flat surface's at normal incidence, and the colour is that of its mirror reflection in daylight. They and ε are means over polarisations. The film is free-standing and has that mean ε, and the sunlight is AM1.5G. The sphere is far smaller than the wavelength, and a value for a range is a mean over photon energy.", "The lowest plasmon is taken as the first energy at which ε₁ rises through zero with an ε₂ under 2, or under 5 if that zero is sharp. The strongest peak of energy loss can lie far higher. Over 8 eV ε₁ often grazes zero, so the plasmon can be many eV wide, and another zero could have counted. Its energy hasn't been tested against measurement."], "values": {"unscreened_plasma_energy_of_free_electrons_eV": 3.1, "least_unscreened_plasma_energy_over_polarisations_eV": 2.58, "polarisation_of_plasmon_and_onset": "across c", "lowest_plasmon_eV": 9.22, "interband_onset_eV": null, "reflectance_percent": {"450 nm": 61, "550 nm": 75, "633 nm": 76, "650 nm": 76}, "permittivity_at_633_nm": {"ε1": -11, "ε2": 6.3}, "interband_ε2": {"0.5 eV": 61, "0.75 eV": 36, "1 eV": 32, "1.25 eV": 24, "1.5 eV": 15, "2 eV": 5.8, "3 eV": 2.4, "5 eV": 3.9}, "plasmonic_quality_−ε1/ε2_at_633_nm": 1.7, "colour_CIELAB": {"L*": 89, "a*": -4, "b*": 11, "C*": 11}, "sunlight_absorbed_by_an_opaque_piece_percent": 29, "daylight_through_a_10_nm_film_percent": 55, "width_of_hyperbolic_range_eV": 0.0, "absorption_of_a_small_sphere_in_water_um2_per_um3": {"400 to 700 nm": 61, "700 to 1350 nm": 4.9}, "mean_interband_ε2_from_800_to_2500_nm": 31}, "structure": {"cell": {"a": 5.067, "c": 9.144}, "sites": [["Ca", "1a", 0, 0, 0], ["Ca", "4i", 0, 0.5, 0.3074], ["Mg", "1c", 0.5, 0.5, 0], ["Cu", "1b", 0, 0, 0.5]], "relaxed_in": "r²SCAN", "starting_structure": "a calculated one from the Alexandria database"}, "ground_state": {"method": "r²SCAN", "program": "dft", "energy_above_hull_meV_per_atom": 91, "magnetic_order": "none"}, "notes_on_the_results": {"notes": ["The free electrons' plasma energy is 3.10 eV (3.3 across c and 2.6 along c). The plasmon is given for light polarised across c, where the crystal conducts best. With the transitions between bands, the lowest plasmon lies at 9.22 eV, where that polarisation's ε₁ rises through zero and ε₂, with the free electrons' part, is 0.31.", "Up to 8 eV, the mean ε₂ of the transitions between bands has a local peak of 3.9 at 5.0 eV. For light polarised across c, the ε₂ of the transitions between bands is already over 1 at 0.3 eV, the lowest energy that is looked at, so no onset is given. A clear window, in which it stays under 1 just above the plasmon, is looked for only where the plasmon lies under 5 eV.", "At 633 nm, depending on the polarisation, it reflects 74% across c and 80% along c, a contrast of 6 points.", "Between 0.5 and 5 eV, a small sphere of it in water absorbs with its most prominent peak at 2.78 eV, where its cross-section for each volume is 115 μm² per μm³ and ε is −3.4 + 2.5i for the polarisation that absorbs most. The sphere's plasmon needs ε₁ near −3.5 and a small ε₂.", "From 4.39 eV to 4.98 eV, ε₁ is negative for one polarisation and positive for another. But to count as hyperbolic it has to be larger in size than ε₂ in both, and no such range is 0.05 eV wide. Within that stretch it comes nearest at 4.71 eV, where ε is −0.86 + 3.2i across c and 1.0 + 3.5i along c."]}, "run_times": {"this_property": ["r²SCAN single point with independent-particle optics (7 atoms, 294 k-points, 147-point k-mesh for the optics, 129 bands, k·p interpolation between the k-points): 35 s on 4 vCPUs (AMD EPYC)."]}}